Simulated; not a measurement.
{"formula": "Zr4MoRu3", "space_group": "P4/mmm", "property": "relaxed structure and formation energy", "method": {"name": "r²SCAN", "program": "dft", "known_error": "On alloys and other crystals with few anions or none in our tests, it missed measured formation enthalpies by 0.05 eV per atom and volumes by 1.5% on average. Its competing phases and elements may have used any of our builds. Put on one zero, their energies agreed within 0.13 meV per atom in nine of ten, but about one magnetic run in fifty ended in another state."}, "notes": ["A learned potential took the relaxation's first steps, and DFT finished it. No distortion of lower symmetry was looked for, except any that an order of spins or orbitals brings, so the crystal may be unstable against one.", "The hull is built from a list of measured and predicted phases of these elements, in the same method. Most of those were relaxed by a learned potential and then loosely by DFT, which in a few left the potential's cell as it was.", "In our tests the cohesive energies of 22 transition metals missed by 0.4 eV per atom on average, and a compound carries its elements' errors in proportion.", "The states at the Fermi level are averaged over about 0.1 eV.", "A label such as Zr1 counts that element's sites, in the structure's order.", "The formation energy is relative to ω-Zr (lower in r²SCAN than its usual form), bcc Mo and hcp Ru.", "Our list of phases has no other structure of this formula, so none was compared."], "caution": "Some of these results are doubtful; see the notes after them.", "values": {"formation_energy_eV_per_atom": -0.522, "energy_above_hull_meV_per_atom": 42, "cohesive_energy_eV_per_atom": 6.43, "band_gap_eV": 0.0, "states_at_fermi_level_per_eV_per_atom": 0.53, "unenhanced_sommerfeld_coefficient_mJ_per_K2_per_mol_of_atoms": 1.24, "density_g_per_cm3": 9.0, "volume_Å3_per_atom": 17.63, "magnetic_order": "antiferromagnetic", "kind_of_order_is_decided_in_this_method": false, "net_moment_μB_per_formula_unit": 0.0, "dimensions_of_bonding": 3, "is_polar": false, "nearest_neighbours_Å": {"Zr–Ru": 2.8, "Zr–Mo": 2.86}, "neighbours": {"Zr1": "4 Mo at 2.86 Å, 4 Ru at 2.86 Å and 6 Zr (4 at 3.27, 1 at 3.28 and 1 at 3.37 Å)", "Zr2": "8 Ru (4 at 2.80 and 4 at 2.83 Å) and 6 Zr (4 at 3.27 and 2 at 3.28 Å)", "Mo": "8 Zr at 2.86 Å and 4 Mo at 3.27 Å", "Ru1": "8 Zr at 2.83 Å and 6 Ru (2 at 3.23 and 4 at 3.27 Å)", "Ru2": "8 Zr (4 at 2.80 and 4 at 2.86 Å) and 5 Ru (1 at 3.23 and 4 at 3.27 Å)"}, "shortest_distances_of_other_pairs_Å": {"Mo–Ru": 3.37}, "lowest_mixture_of_other_formulas": [{"formula": "ZrRu", "space_group": "Pm-3m", "share_of_atoms": 0.75, "formation_energy_eV_per_atom": -0.72, "structure_is_from": "the Materials Project"}, {"formula": "ZrMo2", "space_group": "Fd-3m", "share_of_atoms": 0.188, "formation_energy_eV_per_atom": -0.13, "structure_is_from": "the Materials Project"}, {"formula": "Zr", "share_of_atoms": 0.062}], "energy_above_that_mixture_meV_per_atom": 42}, "structure": {"cell": {"a": 3.269, "c": 13.2}, "sites": [["Zr", "2g", 0, 0, 0.1276], ["Zr", "2g", 0, 0, 0.3757], ["Mo", "1c", 0.5, 0.5, 0], ["Ru", "1d", 0.5, 0.5, 0.5], ["Ru", "2h", 0.5, 0.5, 0.2556]], "relaxed_in": "r²SCAN", "before_relaxation": {"source": "a calculated one from the Alexandria database", "space_group": "P4/mmm", "cell": {"a": 3.284, "c": 13.285}, "sites": [["Zr", "2g", 0, 0, 0.1279], ["Zr", "2g", 0, 0, 0.3757], ["Mo", "1c", 0.5, 0.5, 0], ["Ru", "1d", 0.5, 0.5, 0.5], ["Ru", "2h", 0.5, 0.5, 0.255]]}}, "notes_on_the_results": {"notes": ["The magnetic order is undecided, since the lowest states are too close to rank with confidence. Only some starts reach its moments, and DFT often gives such a metal moments that the real one lacks, so this one's may not be real."]}, "run_times": {"relaxation_and_ground_state": ["The learned potential PET-MAD, first guess at the structure, which DFT may not use (8 atoms): 15 s on 4 vCPUs (AMD EPYC).", "r²SCAN single point, 13 runs: from 15 s (8 atoms, 256 k-points, light settings) to 87 s (8 atoms, 676 k-points, spin-polarised) on 4 vCPUs (Intel Xeon), summing to 10 min.", "r²SCAN single point, 3 runs (16 atoms, spin-polarised): from 10 s (128 k-points, light settings) to 26 s (392 k-points) on 16 vCPUs, summing to 58 s.", "r²SCAN relaxation, 4 runs: from 7 s (8 atoms, 676 k-points, 5 steps) to 1.9 min (16 atoms, 392 k-points, spin-polarised, 4 steps) on 16 vCPUs, summing to 2.7 min.", "r²SCAN single point with band energies (16 atoms, 392 k-points, bands at 147 k-points, spin-polarised): 1.8 min on 16 vCPUs (Intel Xeon).", "Together these used 2.2 vCPU-hours."]}}